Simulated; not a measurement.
{"formula": "Pt2AgAu", "space_group": "C2/m", "property": "Mössbauer parameters", "of": {"nucleus": "197Au"}, "method": {"name": "r²SCAN", "program": "dft", "known_error": "Those of linear gold(I) were 11 to 38% too small, and those of square-planar gold(III) up to 1.9 mm/s off, most of all where the measured one is near zero."}, "notes": ["Spin–orbit coupling is left out, which can move the gradients at and beside Pt and Au. In our tests it moved some heavy elements' by next to nothing, and Bi's in Bi₂Se₃ by over half."], "caution": "The crystal's structure or ground state is in some doubt; see the notes after the results.", "structure": {"cell": {"a": 5.554, "b": 9.75, "c": 2.775, "beta": 119.56}, "sites": [["Pt", "4e", 0.25, 0.25, 0], ["Ag", "2c", 0, 0, 0.5], ["Au", "2d", 0, 0.5, 0.5]], "relaxed_in": "r²SCAN", "starting_structure": "a calculated one from the Alexandria database"}, "values": {"sites": {"Au": {"isomer_shift_mm_per_s": null, "quadrupole_splitting_mm_per_s": 0.8, "Vzz_1e21_V_per_m2": 7.22, "asymmetry": 0.51, "Vzz_axis": "along a (towards a neighbouring Ag)"}}}, "ground_state": {"method": "r²SCAN", "program": "dft", "energy_above_hull_meV_per_atom": 28, "magnetic_order": "none"}, "notes_on_the_results": {"notes": ["The parameters are for atoms at rest. Velocities are for the γ ray of 77.3 keV. The splitting has the sign of eQVzz, for the ground level's tabulated quadrupole moment Q of +547 mb (Stone, IAEA, INDC(NDS)-0833, 2021).", "At Au the isomer shift comes out as +0.22 mm/s.", "By Löwdin's projections in the DFT code, Au's d orbitals hold 9.74 electrons, and dxy + dx²−y² − (dxz + dyz)/2 − dz² is −0.03, with z along the axis of Vzz. These counts move charge from anions to cations, so they compare only between sites with like neighbours, and to about 0.03 electron. A positive imbalance makes Vzz more positive, but uneven p orbitals, which aren't counted, often outweigh it.", "The isomer shift is against a source in Pt, from the density at the nucleus by a straight line that is fitted to the measured shifts of 12 sites. It misses those by nearly a fifth of their range, so the shift isn't given as a value.", "The remaining notes are on the crystal's structure and ground state.", "Another structure of this formula, one from our own calculations in space group P2/m, lies 28 meV per atom below the crystal."]}, "run_times": {"this_property": ["r²SCAN single point with electric field gradients (4 atoms, 16,000 k-points): 56 s on 16 vCPUs (Intel Xeon).", "r²SCAN single point with electric field gradients on a coarser k-mesh as a check (4 atoms, 6,000 k-points): 76 s on 4 vCPUs (Intel Xeon).", "r²SCAN single point (4 atoms, 3,456 k-points): 27 s on 16 vCPUs (Intel Xeon).", "Together these used 27 vCPU-minutes."]}}